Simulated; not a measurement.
{"material": "Ir(001) on PbWO₄(101) (scheelite structure)", "family": "metal films on oxides and halides", "design": {"metal": "Ir(001)", "substrate": "PbWO4(101)"}, "interface": "Ir(001) on PbWO₄(101) (scheelite structure)", "metal_structure": "fcc", "model": "A clean film on a clean face, at 0 K. It is strained to a common cell with at least six of its atoms to a layer, and never to a smaller one or a multiple of that, even where the two lattices match, so it usually meets the face at many different sites. The work of adhesion is the work to part them, or twice the metal's surface energy if that is less. The contact angle follows from it by the Young–Dupré equation.", "method": "r²SCAN+rVV10 with PAW at 450 eV, in the DFT code. The learned potential PET-MAD searched for the face's reconstruction and the film's placing, and DFT relaxed the lowest that it found, with the ceramic's lower half held and the film's outer layers rigid. There is no dipole correction. Each material's crystal and surface energy, and an insulator's band edges, were calculated once beforehand, and aren't among this design's timed runs.", "check_against_measurements": {"summary": "The work of adhesion was compared with published wetting, mostly read at second hand (Harding 1970, Ogino 1973, Li 1992, Gladkikh 2015, and others). Nearly all is of liquid drops, whose works were divided by 0.78, the median ratio of the liquids' measured tensions to the calculated surface energies. On 46 pairs, changes were 0.73 J/m² off, against 0.84 for predicting none, but changes of substrate alone were no better than predicting none, and Fe, Co and Ni on silica came out about 1 J/m² too low. So the least change is supported only for a change of metal. A single contact angle, fitted to all pairs, does better, at 0.60. Pairs that reacted in the laboratory were left out, though some are allowed here, such as Ti on MgO. The angle was not scored, and the height and the barrier are unchecked. Three pairs that were found later, on Y₂O₃ and BaTiO₃, were missed by 0.4 to 0.6 J/m², and leave those figures nearly as they are. Only 16 of the listed crystals were compared, so the rest are unchecked, as are films of Sb, Bi and compounds.", "properties": {"work of adhesion": {"bar": "missed, with an error in a change of 0.73 J/m² where at most 0.45 was allowed, and 73% of signs right where 80% were needed", "least_change_taken_as_resolved": "0.8 J/m²"}}, "failed": {"a work of adhesion's change between two substrates": "an error in a change of 0.68 J/m², against a bar of 0.45 and 0.60 for predicting no change"}}, "warnings": ["There is no Hubbard U, and no spin unless the metal is a magnet, so electrons that pass to the oxide's cations are poorly described.", "There is no spin–orbit coupling, which weakens the bonds of metallic bismuth, and lowers the conduction edge of a compound of lead or bismuth."], "work_of_adhesion_J_per_m2": 0.92, "work_to_part_J_per_m2": 0.92, "work_to_part_before_sides_relax_J_per_m2": 1.13, "work_to_part_by_PET_MAD_J_per_m2": 0.4, "given_back_as_sides_relax_J_per_m2": {"film": 0.05, "ceramic": 0.16}, "contact_angle_degrees": 138, "metal_surface_energy_J_per_m2": 3.55, "ceramic_surface_energy_mean_of_both_faces_J_per_m2": 0.5, "first_layer_above_highest_ceramic_atom_angstrom": 2.14, "first_layer_to_nearest_ceramic_atom": {"Ir–Pb": {"least_angstrom": 2.76, "mean_angstrom": 3.39, "film_atoms": 10, "film_atoms_near_the_least": 4, "near_means_within_angstrom": 0.35}, "Ir–O": {"least_angstrom": 2.08, "mean_angstrom": 3.13, "film_atoms": 10, "film_atoms_near_the_least": 2, "near_means_within_angstrom": 0.35}, "Ir–W": {"least_angstrom": 3.61, "mean_angstrom": 4.18, "film_atoms": 10, "film_atoms_near_the_least": 3, "near_means_within_angstrom": 0.35}}, "in_the_top_angstrom_of_a_cell_of_the_bare_face": "3 O and 1 Pb", "area_angstrom2": 71.5, "film_principal_strains": [0.0055, -0.0322], "angle_as_laid_between_film_shortest_in_plane_bond_and_face_shortest_repeat_degrees": 0.0, "k_mesh": [5, 2, 1], "electron_barrier_with_HSE06_edges_eV": 2.49, "ceramic_HSE06_gap_on_its_mesh_eV": 4.36, "barrier_range_over_the_middle_atoms_eV": 0.28, "barrier_definition": "The bulk's HSE06 conduction edge, lined up on the electrostatic potential at the slab's middle atoms, less the slab's r²SCAN+rVV10 Fermi level. The range is the span of those atoms' line-ups. That span is between single sites of a thin, relaxed slab, and isn't the mean's error. In 173 test designs the innermost atoms alone moved the mean by at most about 0.25 eV.", "bulk_HSE06_and_r2SCAN_edges_seconds_on_16_CPUs": 376, "crystals": ["PbWO₄ is indexed in I41/a, with a = 5.452 Å, c = 11.933 Å, as DFT relaxed it. It started from the Crystallography Open Database's entry 9009813, which PET-MAD relaxed first."], "structure_relaxed_by_PET_MAD": {"cell_angstrom": [[2.092, 5.035, 0.0], [-12.115, 5.035, 0.0], [0.0, 0.0, 27.798]], "elements": ["Pb", "Pb", "O", "O", "O", "O", "O", "O", "W", "W", "O", "O", "O", "O", "W", "W", "O", "O", "O", "O", "O", "O", "Pb", "Pb", "Pb", "Pb", "O", "O", "O", "O", "O", "O", "W", "W", "O", "O", "O", "O", "W", "W", "O", "O", "O", "O", "O", "O", "Pb", "Pb", "Ir", "Ir", "Ir", "Ir", "Ir", "Ir", "Ir", "Ir", "Ir", "Ir", "Ir", "Ir", "Ir", "Ir", "Ir", "Ir", "Ir", "Ir", "Ir", "Ir", "Ir", "Ir", "Ir", "Ir", "Ir", "Ir", "Ir", "Ir", "Ir", "Ir", "Ir", "Ir", "Ir", "Ir", "Ir", "Ir", "Ir", "Ir", "Ir", "Ir"], "positions_angstrom": [[-4.394, 4.64, 5.634], [-9.405, 9.675, 5.634], [0.214, 3.898, 5.5], [-6.89, 3.898, 5.5], [-2.516, 3.131, 6.036], [-7.527, 8.166, 6.036], [-2.346, 5.927, 6.412], [-9.449, 5.927, 6.412], [-0.858, 3.158, 6.676], [-5.869, 8.193, 6.676], [-0.282, 1.444, 6.914], [-5.293, 6.478, 6.914], [-4.953, 3.486, 7.589], [-9.964, 8.52, 7.589], [-2.28, 6.827, 7.921], [-9.384, 6.827, 7.921], [-0.746, 4.036, 8.24], [-7.85, 4.036, 8.24], [-2.745, 1.899, 8.644], [-7.756, 6.934, 8.644], [-3.301, 5.908, 9.067], [-10.404, 5.908, 9.067], [1.266, 5.378, 9.182], [-5.837, 5.378, 9.182], [-2.202, 3.897, 10.377], [-9.325, 3.927, 10.419], [-4.745, 3.282, 10.532], [-9.744, 8.334, 10.526], [-0.281, 2.323, 10.784], [-5.318, 7.298, 10.958], [-0.249, 5.185, 11.415], [-7.335, 5.161, 11.548], [-5.778, 2.387, 11.676], [-10.822, 7.465, 11.647], [-3.07, 5.763, 12.042], [-10.081, 5.856, 12.02], [-2.796, 2.612, 12.783], [-7.776, 7.776, 12.718], [-2.086, 0.984, 12.971], [-7.297, 6.087, 13.062], [1.316, 3.467, 13.093], [-5.754, 3.312, 13.191], [-0.362, 1.257, 13.273], [-5.645, 6.141, 13.697], [-0.706, 5.172, 14.402], [-8.347, 5.395, 14.375], [-3.853, 4.523, 14.036], [-10.945, 4.572, 14.041], [-14.94, 10.973, 16.581], [-12.478, 9.95, 16.438], [-10.05, 8.917, 16.583], [-7.619, 7.94, 16.579], [-17.33, 11.966, 16.576], [-13.858, 13.432, 16.601], [-11.426, 12.466, 16.567], [-9.028, 11.472, 16.564], [-6.557, 10.472, 16.46], [-16.244, 14.458, 16.599], [-15.599, 12.709, 18.464], [-13.16, 11.694, 18.435], [-10.757, 10.699, 18.425], [-8.303, 9.715, 18.42], [-5.901, 8.702, 18.433], [-16.635, 10.199, 18.46], [-14.201, 9.203, 18.428], [-11.797, 8.212, 18.421], [-9.36, 7.158, 18.429], [-6.945, 6.166, 18.438], [-14.9, 10.955, 20.381], [-12.477, 9.948, 20.381], [-10.054, 8.941, 20.381], [-7.632, 7.934, 20.381], [-17.323, 11.962, 20.381], [-13.854, 13.472, 20.381], [-11.431, 12.465, 20.381], [-9.008, 11.458, 20.381], [-6.585, 10.451, 20.381], [-16.277, 14.479, 20.381], [-15.589, 12.717, 22.298], [-13.166, 11.71, 22.298], [-10.743, 10.703, 22.298], [-8.32, 9.696, 22.298], [-5.897, 8.689, 22.298], [-16.635, 10.2, 22.298], [-14.212, 9.193, 22.298], [-11.789, 8.186, 22.298], [-9.366, 7.179, 22.298], [-6.943, 6.172, 22.298]]}, "structure_relaxed_by_DFT": {"cell_angstrom": [[2.092, 5.035, 0.0], [-12.115, 5.035, 0.0], [0.0, 0.0, 27.798]], "elements": ["Pb", "Pb", "O", "O", "O", "O", "O", "O", "W", "W", "O", "O", "O", "O", "W", "W", "O", "O", "O", "O", "O", "O", "Pb", "Pb", "Pb", "Pb", "O", "O", "O", "O", "O", "O", "W", "W", "O", "O", "O", "O", "W", "W", "O", "O", "O", "O", "O", "O", "Pb", "Pb", "Ir", "Ir", "Ir", "Ir", "Ir", "Ir", "Ir", "Ir", "Ir", "Ir", "Ir", "Ir", "Ir", "Ir", "Ir", "Ir", "Ir", "Ir", "Ir", "Ir", "Ir", "Ir", "Ir", "Ir", "Ir", "Ir", "Ir", "Ir", "Ir", "Ir", "Ir", "Ir", "Ir", "Ir", "Ir", "Ir", "Ir", "Ir", "Ir", "Ir"], "positions_angstrom": [[-4.394, 4.64, 5.634], [-9.405, 9.675, 5.634], [0.214, 3.898, 5.5], [-6.89, 3.898, 5.5], [-2.516, 3.131, 6.036], [-7.527, 8.166, 6.036], [-2.346, 5.927, 6.412], [-9.449, 5.927, 6.412], [-0.858, 3.158, 6.676], [-5.869, 8.193, 6.676], [-0.282, 1.444, 6.914], [-5.293, 6.478, 6.914], [-4.953, 3.486, 7.589], [-9.964, 8.52, 7.589], [-2.28, 6.827, 7.921], [-9.384, 6.827, 7.921], [-0.746, 4.036, 8.24], [-7.85, 4.036, 8.24], [-2.745, 1.899, 8.644], [-7.756, 6.934, 8.644], [-3.301, 5.908, 9.067], [-10.404, 5.908, 9.067], [1.266, 5.378, 9.182], [-5.837, 5.378, 9.182], [-2.196, 3.886, 10.374], [-9.325, 3.926, 10.418], [-4.751, 3.287, 10.5], [-9.738, 8.357, 10.489], [-0.275, 2.322, 10.75], [-5.318, 7.292, 10.94], [-0.246, 5.174, 11.359], [-7.305, 5.149, 11.498], [-5.777, 2.396, 11.653], [-10.813, 7.476, 11.609], [-3.053, 5.776, 12.023], [-10.064, 5.876, 11.974], [-2.799, 2.588, 12.727], [-7.752, 7.748, 12.678], [-2.094, 0.959, 12.929], [-7.25, 6.069, 13.02], [1.296, 3.475, 13.051], [-5.766, 3.34, 13.154], [-0.377, 1.244, 13.237], [-5.594, 6.152, 13.656], [-0.782, 5.136, 14.325], [-8.332, 5.358, 14.298], [-3.82, 4.51, 13.982], [-10.91, 4.574, 14.002], [-14.937, 10.969, 16.498], [-12.48, 9.946, 16.352], [-10.062, 8.925, 16.493], [-7.629, 7.932, 16.498], [-17.34, 11.958, 16.46], [-13.856, 13.443, 16.502], [-11.433, 12.46, 16.497], [-9.022, 11.457, 16.476], [-6.576, 10.46, 16.37], [-16.262, 14.453, 16.516], [-15.602, 12.701, 18.352], [-13.166, 11.69, 18.337], [-10.758, 10.696, 18.323], [-8.315, 9.699, 18.316], [-5.909, 8.692, 18.326], [-16.642, 10.195, 18.352], [-14.207, 9.196, 18.323], [-11.805, 8.195, 18.328], [-9.368, 7.156, 18.317], [-6.947, 6.16, 18.333], [-14.906, 10.948, 20.289], [-12.483, 9.941, 20.289], [-10.06, 8.934, 20.289], [-7.637, 7.927, 20.289], [-17.329, 11.955, 20.289], [-13.86, 13.466, 20.289], [-11.437, 12.459, 20.289], [-9.014, 11.452, 20.289], [-6.591, 10.445, 20.289], [-16.283, 14.472, 20.289], [-15.594, 12.71, 22.206], [-13.171, 11.703, 22.206], [-10.748, 10.696, 22.206], [-8.325, 9.689, 22.206], [-5.902, 8.682, 22.206], [-16.64, 10.193, 22.206], [-14.218, 9.186, 22.206], [-11.794, 8.179, 22.206], [-9.372, 7.172, 22.206], [-6.949, 6.165, 22.206]]}, "notes_on_the_results": {"warnings": ["The ceramic's top, from which the height is taken, is at its highest O, and 0.26 Å above the bare face's. Of the atoms in its outer 1 Å, 3 of 6 O have risen by 0.14 to 0.26 Å and 1 of 6 O has sunk by 0.28 Å. The rest have kept their heights within 0.1 Å."]}, "run_times": ["search of a film's placings with PET-MAD (88 atoms): 63 s on 16 vCPUs (Intel Xeon).", "r²SCAN+rVV10 relaxation of a slab, 5 runs (40 to 88 atoms): 89 to 288 s each on 16 vCPUs (Intel Xeon).", "r²SCAN+rVV10 levels of a slab (88 atoms): 83 s on 16 vCPUs (Intel Xeon)."]}